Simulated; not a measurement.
{"formula": "K2FeO4", "space_group": "Pnma", "property": "Bader charges", "method": {"name": "r²SCAN+U (U = 2.5 eV on Fe), with Bader's analysis of the density", "program": "our DFT code", "known_error": "In our tests on over 100 crystals, our DFT code's and VASP's mean charges of an element differed by 0.01 e in the median, and by about 0.3 e at most, in perchlorates, where our DFT code's match a calculation with all the electrons."}, "notes": ["A Bader charge is not an oxidation state: in a salt it's usually smaller, and in an alloy it also counts how the atoms share the space.", "Our own script averages the atoms' charges, and gives any maximum of the density on a bond between two like atoms of a non-metal or metalloid to those atoms.", "The remaining notes are on the crystal's structure and ground state.", "In our tests on oxides, the gap in r²SCAN with a U missed measured ones by 0.5 eV on average, and was about as often too wide as too narrow.", "r²SCAN+U can choose the wrong magnetic order, or give one to a crystal that really has none."], "caution": "The crystal's structure or ground state is in some doubt; see the notes after the results.", "values": {"mean_charges_e": {"K": 0.88, "Fe": 1.85, "O": -0.9}, "mean_basin_volumes_Å3": {"K": 18.9, "Fe": 7.4, "O": 17.1}}, "structure": {"cell": {"a": 7.648, "b": 5.789, "c": 10.263}, "sites": [["K", "4c", 0.0168, 0.25, 0.1952], ["K", "4c", 0.3387, 0.25, 0.9107], ["Fe", "4c", 0.2691, 0.25, 0.5774], ["O", "4c", 0.2031, 0.25, 0.4248], ["O", "4c", 0.4824, 0.25, 0.5866], ["O", "8d", 0.1896, 0.019, 0.6486]], "relaxed_in": "r²SCAN+U (U = 2.5 eV on Fe)", "starting_structure": "a calculated one from the Materials Project"}, "ground_state": {"method": "r²SCAN+U", "program": "our DFT code", "energy_above_hull_meV_per_atom": 73, "magnetic_order": "antiferromagnetic", "kind_of_order_is_decided_in_this_method": false}, "notes_on_the_results": {"notes": ["The remaining notes are on the crystal's structure and ground state.", "The magnetic order is undecided, since the lowest states are too close to rank with confidence.", "The gap depends on the order: in r²SCAN+U and on the same k-points, another state, with a net moment of 1.0 μB per formula unit, has a gap that is 0.14 eV narrower."]}, "run_times": {"this_property": ["Our DFT code, r²SCAN+U single point with Bader charges (28 atoms, 90 k-points, spin-polarised): 1.9 min on 16 vCPUs (AMD EPYC)."]}}